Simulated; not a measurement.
{"formula": "Ag3MgCl8", "space_group": "C2/m", "property": "one free layer's structure and bands, and the energy to peel it off the crystal", "method": {"name": "r²SCAN+rVV10", "program": "dft", "known_error": "Layers with moments or a Hubbard U are all but untested against measurement, and in our tests of r²SCAN+rVV10 on others its exfoliation energies lay within the wide scatter of measurements for three crystals and 35% under the one measurement for a fourth, and of gapless layers only graphene has been compared, whose work function it put 0.3 eV too low."}, "notes": ["The layer's values leave out spin–orbit coupling.", "The free layer keeps the order of spins that it has within the crystal, though the crystal as a whole is antiferromagnetic, and no other was tried.", "Without a Hubbard U, r²SCAN can turn an insulating oxide or halide with moments into a metal, so the real layer may have a gap.", "The shortest contact between the crystal's layers is Cl–Cl.", "The layer was relaxed with about 14 Å of vacuum between its images, keeping its symmetry, and wasn't tested for distortions or unstable vibrations. Its cell is converged to about 0.3% by its stress, with any steps made between relaxations in fixed cells.", "The space group and the ground state are the bulk crystal's, as are the sizes of the errors in the later notes, though their warnings about the method hold for the layer too.", "The remaining notes are on the crystal's structure and ground state.", "Without a U, r²SCAN+rVV10 can turn an insulating oxide or halide with moments into a metal.", "r²SCAN+rVV10 can give a metal moments that are too large, or that the real one lacks, and can choose the wrong order."], "structure": {"free_layer": {"layer_group_in_its_standard_setting": "c2/m11", "cell": {"a": 7.105, "b": 7.741, "gamma": 117.32}, "columns": ["element", "x", "y", "height_Å", "moment_within_its_sphere_μB"], "atoms": [["Ag", 0.0, 0.0, 0.0, 0.35], ["Ag", 0.0, 0.5, 0.0, 0.38], ["Ag", 0.5, 0.5, 0.0, 0.38], ["Mg", 0.5, 0.0, 0.0, 0.0], ["Cl", 0.8076, 0.6152, -1.495, 0.25], ["Cl", 0.3106, 0.1241, -1.462, 0.12], ["Cl", 0.8135, 0.1241, -1.462, 0.12], ["Cl", 0.3361, 0.6723, -1.326, 0.23], ["Cl", 0.6639, 0.3277, 1.326, 0.23], ["Cl", 0.1865, 0.8759, 1.462, 0.12], ["Cl", 0.6894, 0.8759, 1.462, 0.12], ["Cl", 0.1924, 0.3848, 1.495, 0.25]], "relaxed_in": "r²SCAN+rVV10"}, "bulk_crystal": {"cell": {"a": 12.877, "b": 7.132, "c": 6.897, "beta": 117.91}, "sites": [["Ag", "2a", 0, 0, 0], ["Ag", "4f", 0.25, 0.25, 0.5], ["Mg", "2b", 0, 0.5, 0], ["Cl", "4i", 0.2636, 0, 0.2693], ["Cl", "4i", 0.2708, 0, 0.774], ["Cl", "8j", 0.0096, 0.2481, 0.764]], "relaxed_in": "r²SCAN+rVV10", "starting_structure": "a calculated one from the Alexandria database"}}, "values": {"exfoliation_energy_meV_per_Å2": 13.6, "exfoliation_energy_meV_per_atom": 56, "layer_band_gap_eV": 0.0, "layer_states_at_fermi_level_per_eV_per_atom": 0.39, "layer_work_function_eV": 7.06, "layer_magnetic_order": "ferromagnetic", "layer_net_moment_μB_per_formula_unit": 2.78, "layer_thickness_between_outermost_nuclei_Å": 2.99, "layer_strain_when_freed_percent": {"least": -0.4, "greatest": -0.2}, "layer_spacing_in_the_crystal_Å": 5.7, "shortest_contact_between_layers_Å": 3.46}, "ground_state": {"method": "r²SCAN+rVV10", "program": "dft", "energy_above_hull_meV_per_atom": 21, "magnetic_order": "antiferromagnetic"}, "run_times": {"this_property": ["r²SCAN+rVV10 single point, 11 runs (spin-polarised): from 11 s (12 atoms, 64 k-points, cell with vacuum) to 4.6 min (24 atoms, 384 k-points) on 16 vCPUs (AMD EPYC), summing to 33 min.", "r²SCAN+rVV10 relaxation in a fixed cell, 4 runs (12 atoms, 64 k-points, spin-polarised, cell with vacuum): from 22 s to 70 s (both of those: 4 steps) on 16 vCPUs, summing to 2.4 min.", "r²SCAN+rVV10 single point with band energies, 2 runs (12 atoms, 64 k-points, spin-polarised, cell with vacuum): 30 s (bands at 42 k-points) and 46 s (bands at 73 k-points) on 16 vCPUs (AMD EPYC).", "Together these used 9.8 vCPU-hours."]}}